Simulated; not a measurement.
{"formula": "ZrSnS4", "space_group": "C2/m", "property": "electronic permittivity and Born charges", "method": {"name": "HSE06 perturbation theory, with the ions held, on the structure from r²SCAN+rVV10", "program": "dft", "known_error": "In our tests of HSE06 on 19 crystals without moments, the electronic permittivity was typically 2% from the measured one, and at worst 35% too low."}, "notes": ["The indices and the reflectance, at normal incidence, hold well below the gap and above the vibrations, and the polarisability is by Clausius and Mossotti's relation. A single permittivity is a mean over directions, and the single index and the reflectance follow from the mean electronic permittivity. The principal indices are listed lowest first, and the birefringence is their spread.", "Tensors have x along a and y in the plane of a and b, and a Born tensor is that of the atom at its site's listed position, with a row for each direction of the field. An element's sites are numbered in the structure's order.", "The structure's stability wasn't tested in HSE06.", "The values leave out spin–orbit coupling."], "caution": "Some of these results are doubtful; see the notes after them.", "structure": {"cell": {"a": 13.367, "b": 3.657, "c": 6.417, "beta": 117.48}, "sites": [["Zr", "2a", 0, 0, 0], ["Sn", "2d", 0, 0.5, 0.5], ["S", "4i", 0.123, 0, 0.4576], ["S", "4i", 0.3773, 0, 0.0445]], "relaxed_in": "r²SCAN+rVV10", "starting_structure": "a calculated one from the Alexandria database"}, "values": {"electronic_permittivity": 7.23, "refractive_index": 2.69, "principal_refractive_indices": [2.174, 2.904, 2.92], "birefringence": 0.746, "reflectance_below_the_gap": 0.21, "electronic_polarisability_Å3_per_formula_unit": 22.4, "electronic_permittivity_tensor": [[5.68, 0, -1.62], [0, 8.53, 0], [-1.62, 0, 7.48]], "born_charges_e": [{"site": "Zr", "mean": 5.23, "tensor": [[2.93, 0, -1.86], [0, 7.3, 0], [-1.82, 0, 5.46]]}, {"site": "Sn", "mean": 4.08, "tensor": [[2.37, 0, -1.82], [0, 4.88, 0], [-1.34, 0, 4.99]]}, {"site": "S1", "mean": -2.12, "tensor": [[-1.16, 0, 0.95], [0, -2.47, 0], [0.64, 0, -2.74]]}, {"site": "S2", "mean": -2.53, "tensor": [[-1.49, 0, 0.89], [0, -3.62, 0], [0.93, 0, -2.48]]}]}, "ground_state": {"method": "r²SCAN+rVV10", "program": "dft", "energy_above_hull_meV_per_atom": 67, "magnetic_order": "none"}, "notes_on_the_results": {"notes": ["Those differ slightly, which adds to the error of any difference between the runs, and can by itself fail a check.", "The field's first k-mesh was too coarse, so HSE06's response is from a finer one.", "Light that passes straight through the layers has indices of 2.901 and 2.920, which differ by 0.019.", "Where the gap without exact exchange is narrow or closed, as it is here, HSE06's electronic permittivity can be far off.", "The remaining notes are on the crystal's structure and ground state.", "In r²SCAN+rVV10, a gap as narrow as this crystal's is often half the real one, or less."]}, "run_times": {"this_property": ["HSE06 single point (6 atoms, 60 k-points): 20 s on 16 vCPUs (Intel Xeon).", "HSE06 DFPT permittivity and Born charges with their ground state (6 atoms, 60 k-points): 45 min on 16 vCPUs (Intel Xeon).", "r²SCAN DFPT permittivity and Born charges with their ground state (6 atoms, 60 k-points): 2.5 min on 4 vCPUs (Intel Xeon).", "r²SCAN DFPT permittivity and Born charges with their ground state (6 atoms, 200 k-points, further k-points of its own for the field's response): 46 s on 16 vCPUs (Intel Xeon).", "HSE06 DFPT permittivity and Born charges with their ground state (6 atoms, 240 k-points, further k-points of its own for the field's response): 5.2 min on 32 vCPUs (Intel Xeon).", "Together these used 15 vCPU-hours."]}}